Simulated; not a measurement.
{"formula": "SiC", "crystal": "4H-SiC", "space_group": "P6_3mc", "property": "how much a point defect lowers the lattice thermal conductivity", "of": {"defect": "Cr on Si's site", "site": "2b (0.3333, 0.6667, 0.25)", "charge": 0, "unpaired_electrons": 2, "guest's_distance_from_that_site_in_r²SCAN_Å": 0.01, "masses_amu": {"Cr": 52.0, "Si": 28.1}, "1e20_per_cm3_as_percent_of_the_atoms": 0.1}, "series": ["Defects on Si's site in 4H-SiC, at a charge of 0, as scatterers of heat", "Cr on Si's site in 4H-SiC, at each charge, as a scatterer of heat", "Cr on Si's site in different crystals, at a charge of 0, as a scatterer of heat"], "method": {"programs": "VASP 6.6.1 for the forces, phono3py 4.13 for three-phonon scattering and the Boltzmann equation, FourPhonon 1.3 for four-phonon scattering, and our own scripts for the sum over the three lowest branches, isotope scattering (by Tamura's formula), relaxations, force constants and T-matrix", "steps": ["The defect's spin and starting structure were taken from a separate search of ours in VASP, among several structures. By that search's energies in r²SCAN, set against HSE06's band edges, this is its stable charge for Fermi levels from 0.5 to 2.67 eV above the valence-band top, in a gap of 3.14 eV.", "It was relaxed in r²SCAN in supercells of 72 and 256 sites, and from r²SCAN's structure in HSE06 and in PBEsol in 72, each at that method's own lattice constants, with its spin held. Since one k-point can distort a defect in the small supercell, r²SCAN relaxed it there with 3 symmetric ones, and the force that one alone then leaves was taken out of the other two methods' relaxations. Its distances and stretching constants are given for the large supercell in r²SCAN, and for the small one in the other two. ", "In each of those, force constants were calculated for the guest and its first neighbours, and for any far-moved or spin-bearing atoms and their neighbours, by moves of ±0.02 Å, with symmetry used for equivalent atoms. In r²SCAN's small supercell that was done for the nearest 17 atoms, out to about the second neighbours, and every method takes the outer ones' part from there. HSE06 and PBEsol take the change from the small supercell to the large one from r²SCAN. Further out, to about 8 Å, the change in the force constants comes from the defect's strain and the pure crystal's third-order constants.", "Each phonon's rate of scattering is the T-matrix's, which holds to all orders for one defect in an endless crystal (after Mingo and others, 2010). It's averaged over the defect's orientations, multiplied by the concentration, and added to the phonon's other rates. A rate that is given for a frequency is a weighted mean over the phonons within about 12% of it, each scaled to it as the fourth power (or within about 20% and as the square, for the pure crystal's). So near a sharp resonance it can be far from the rate at that very frequency. Mass and bonds interfere, so their separate parts don't add up to the whole. A resonance here is a frequency at which one scattering channel's phase shift rises through an odd multiple of π/2, where that channel scatters as strongly as it can. It may be sharp or very broad, and is counted only if the shift goes on by at least 0.1π before it falls back. The shifts are found with the crystal's spectrum smoothed over about 0.2% of its highest frequency, so a resonance that needs a sharper feature of that spectrum, such as a flat band's edge, isn't counted. In 200 tests on coarser grids of frequencies and wavevectors, 96% gave the same result within 3%. In the others the lowest resonance moved by up to 60%, or was found on only one grid.", "The pure crystal was relaxed in each method, at 0 K and with no thermal expansion. HSE06's was relaxed in r²SCAN with the hybrid's change in the forces and stress added, as found in a supercell of 72 atoms.", "Its harmonic force constants come from moving each atom by ±0.02 Å, in r²SCAN in a supercell of 256 atoms. HSE06's and PBEsol's are those, plus the method's own difference from r²SCAN in 72 atoms. Each supercell has one k-point, away from Γ, and a cutoff of 420 eV. The dipoles' long-range part has VASP's Born charges in PBEsol, and the electronic permittivity in r²SCAN from our DFT code. It's multiplied by 1.02 in HSE06 and 0.92 in PBEsol, as fitted to their distant force constants.", "Its third- and fourth-order constants were fitted to the forces in small, randomly shaken supercells, in r²SCAN and in PBEsol. HSE06 has no fit of its own. It takes r²SCAN's, with the third order multiplied by 1.03, the ratio of the two methods' cubic forces in one shaken supercell.", "The conductivity is the lattice's alone, with three-phonon, four-phonon and natural isotope scattering, and is a mean over directions unless one is named. Relaxation times were summed over a mesh of 3,703 wavevectors, except in the three lowest branches, which our own script summed over 6,000 distinct ones that crowd towards Γ. There the three- and four-phonon rates are interpolated, with the three-phonon ones near Γ calculated on meshes two and four times as fine. For longer waves than were calculated, both are taken to fall as the square of the frequency. What the full solution of the Boltzmann equation adds to the relaxation times' result was taken from a mesh of 1,125 wavevectors, and the tunnelling between branches was added."], "known_error": "This method missed our pass mark against measurements at 300 K. For 11 impurities that give few free carriers, r²SCAN's added thermal resistivity is typically off by a factor of 1.6, either way, where the mark was 1.5. The worst three are off by 2.5 to 3, and the conductivity itself typically by 22%. Of 21 pairs of their samples that differ clearly, 15 are in the right order. A twelfth impurity gave no result. The change in the force constants is cut off beyond the nearest atoms, in every method alike. Against r²SCAN's own forces for a frozen sound wave, on ten dopants, that put the bonds' part of the scattering off by about 10% in the middle of the acoustic band, and by a typical factor of 1.5 (2.7 at worst) at the lowest frequencies tested, either way. Against published calculations of 12 defects, r²SCAN's added resistivity is within 40% for nine. For three shallow dopants it's about two to four times smaller than theirs, which we haven't explained."}, "results": {"r²SCAN": {"mean_conductivity_at_300_K_W_per_m_K": {"pure": 412, "1e17 per cm³": 411, "1e18 per cm³": 405, "1e19 per cm³": 361, "1e20 per cm³": 234, "1e21 per cm³": 107}, "defects_per_cm3_that_lower_it_by": {"a tenth": 7.5e+18, "half": 1.6e+20}, "with_1e20_defects_per_cm3": {"fall_at_300_K_percent": 43, "added_thermal_resistivity_at_300_K_m_K_per_kW": 1.8, "conductivity_at_300_K_with_part_of_the_scattering_W_per_m_K": {"the change of mass alone": 285, "the change of the bonds alone": 314}, "other_conductivities_W_per_m_K": {"across c, at 300 K": {"pure": 438, "with_defects": 240}, "along c, at 300 K": {"pure": 360, "with_defects": 221}, "at 200 K": {"pure": 898, "with_defects": 427}, "at 400 K": {"pure": 260, "with_defects": 164}, "at 600 K": {"pure": 150, "with_defects": 107}, "with boundaries that limit free paths to 20 nm, at 300 K": {"pure": 32.1, "with_defects": 26.0}, "with boundaries that limit free paths to 100 nm, at 300 K": {"pure": 93.8, "with_defects": 57.9}, "with boundaries that limit free paths to 1000 nm, at 300 K": {"pure": 233, "with_defects": 116}}, "below_which_half_of_the_heat_is_carried_by_relaxation_times_at_300_K": {"frequency_THz": {"pure": 5.1}, "free_path_nm": {"pure": 700}}, "mean_scattering_rates_of_phonons_at_300_K_per_ns": {"2 THz": {"by_the_defects": 0.13, "by_their_mass_alone": 0.056, "by_their_bonds_alone": 0.068, "in_the_pure_crystal": 1.9}, "3 THz": {"by_the_defects": 0.77, "by_their_mass_alone": 0.32, "by_their_bonds_alone": 0.34, "in_the_pure_crystal": 6.6}, "4 THz": {"by_the_defects": 3.3, "by_their_mass_alone": 1.3, "by_their_bonds_alone": 1.1, "in_the_pure_crystal": 6.6}, "6 THz": {"by_the_defects": 87, "by_their_mass_alone": 14, "by_their_bonds_alone": 6.6, "in_the_pure_crystal": 22}, "8 THz": {"by_the_defects": 120, "by_their_mass_alone": 82, "by_their_bonds_alone": 49, "in_the_pure_crystal": 30}, "12 THz": {"by_the_defects": 64, "by_their_mass_alone": 42, "by_their_bonds_alone": 37, "in_the_pure_crystal": 100}}}, "lowest_resonance": {"frequency_THz": 7.1}, "the_guest's_neighbours": [{"to": "4 C", "distance_Å": 1.95, "stretching_constant_eV_per_Å2": 10.4}], "Si's_neighbours_in_the_pure_crystal": [{"to": "4 C", "distance_Å": 1.89, "stretching_constant_eV_per_Å2": 10.0}], "principal_stiffnesses_against_moving_that_atom_alone_eV_per_Å2": {"Cr": [21.8, 22.1, 22.1], "Si in the pure crystal": [25.7, 26.5, 26.5]}}, "HSE06": {"mean_conductivity_at_300_K_W_per_m_K": {"pure": 454, "1e17 per cm³": 453, "1e18 per cm³": 446, "1e19 per cm³": 395, "1e20 per cm³": 250, "1e21 per cm³": 111}, "defects_per_cm3_that_lower_it_by": {"a tenth": 7e+18, "half": 1.4e+20}, "with_1e20_defects_per_cm3": {"fall_at_300_K_percent": 45, "added_thermal_resistivity_at_300_K_m_K_per_kW": 1.8, "conductivity_at_300_K_with_part_of_the_scattering_W_per_m_K": {"the change of mass alone": 309, "the change of the bonds alone": 342}, "other_conductivities_W_per_m_K": {"across c, at 300 K": {"pure": 482, "with_defects": 257}, "along c, at 300 K": {"pure": 396, "with_defects": 237}, "at 200 K": {"pure": 973, "with_defects": 447}, "at 400 K": {"pure": 287, "with_defects": 177}, "at 600 K": {"pure": 165, "with_defects": 116}, "with boundaries that limit free paths to 20 nm, at 300 K": {"pure": 33.0, "with_defects": 26.8}, "with boundaries that limit free paths to 100 nm, at 300 K": {"pure": 98.2, "with_defects": 60.5}, "with boundaries that limit free paths to 1000 nm, at 300 K": {"pure": 251, "with_defects": 122}}, "below_which_half_of_the_heat_is_carried_by_relaxation_times_at_300_K": {"frequency_THz": {"pure": 5.1}, "free_path_nm": {"pure": 820}}, "mean_scattering_rates_of_phonons_at_300_K_per_ns": {"2 THz": {"by_the_defects": 0.13, "by_their_mass_alone": 0.056, "by_their_bonds_alone": 0.069, "in_the_pure_crystal": 1.8}, "3 THz": {"by_the_defects": 0.78, "by_their_mass_alone": 0.32, "by_their_bonds_alone": 0.35, "in_the_pure_crystal": 6.0}, "4 THz": {"by_the_defects": 3.3, "by_their_mass_alone": 1.3, "by_their_bonds_alone": 1.1, "in_the_pure_crystal": 5.9}, "6 THz": {"by_the_defects": 90, "by_their_mass_alone": 14, "by_their_bonds_alone": 6.5, "in_the_pure_crystal": 20}, "8 THz": {"by_the_defects": 120, "by_their_mass_alone": 80, "by_their_bonds_alone": 50, "in_the_pure_crystal": 30}, "12 THz": {"by_the_defects": 63, "by_their_mass_alone": 42, "by_their_bonds_alone": 34, "in_the_pure_crystal": 91}}}, "lowest_resonance": {"frequency_THz": 7.1}, "the_guest's_neighbours": [{"to": "3 C", "distance_Å": 1.93, "stretching_constant_eV_per_Å2": 10.8}, {"to": "1 C", "distance_Å": 1.95, "stretching_constant_eV_per_Å2": 10.5}], "Si's_neighbours_in_the_pure_crystal": [{"to": "4 C", "distance_Å": 1.88, "stretching_constant_eV_per_Å2": 10.5}], "principal_stiffnesses_against_moving_that_atom_alone_eV_per_Å2": {"Cr": [22.3, 22.5, 22.5], "Si in the pure crystal": [26.4, 27.1, 27.1]}}, "PBEsol": {"mean_conductivity_at_300_K_W_per_m_K": {"pure": 415, "1e17 per cm³": 414, "1e18 per cm³": 407, "1e19 per cm³": 361, "1e20 per cm³": 226, "1e21 per cm³": 99.9}, "defects_per_cm3_that_lower_it_by": {"a tenth": 7.1e+18, "half": 1.3e+20}, "with_1e20_defects_per_cm3": {"fall_at_300_K_percent": 45, "added_thermal_resistivity_at_300_K_m_K_per_kW": 2.0, "conductivity_at_300_K_with_part_of_the_scattering_W_per_m_K": {"the change of mass alone": 286, "the change of the bonds alone": 306}, "other_conductivities_W_per_m_K": {"across c, at 300 K": {"pure": 440, "with_defects": 232}, "along c, at 300 K": {"pure": 363, "with_defects": 215}, "at 200 K": {"pure": 888, "with_defects": 400}, "at 400 K": {"pure": 262, "with_defects": 161}, "at 600 K": {"pure": 151, "with_defects": 106}, "with boundaries that limit free paths to 20 nm, at 300 K": {"pure": 31.6, "with_defects": 25.3}, "with boundaries that limit free paths to 100 nm, at 300 K": {"pure": 92.0, "with_defects": 56.1}, "with boundaries that limit free paths to 1000 nm, at 300 K": {"pure": 230, "with_defects": 113}}, "below_which_half_of_the_heat_is_carried_by_relaxation_times_at_300_K": {"frequency_THz": {"pure": 4.9}, "free_path_nm": {"pure": 850}}, "mean_scattering_rates_of_phonons_at_300_K_per_ns": {"2 THz": {"by_the_defects": 0.16, "by_their_mass_alone": 0.065, "by_their_bonds_alone": 0.09, "in_the_pure_crystal": 2.2}, "3 THz": {"by_the_defects": 0.98, "by_their_mass_alone": 0.38, "by_their_bonds_alone": 0.46, "in_the_pure_crystal": 6.0}, "4 THz": {"by_the_defects": 4.4, "by_their_mass_alone": 1.5, "by_their_bonds_alone": 1.5, "in_the_pure_crystal": 5.8}, "6 THz": {"by_the_defects": 140, "by_their_mass_alone": 19, "by_their_bonds_alone": 9.3, "in_the_pure_crystal": 23}, "8 THz": {"by_the_defects": 99, "by_their_mass_alone": 73, "by_their_bonds_alone": 64, "in_the_pure_crystal": 35}, "12 THz": {"by_the_defects": 66, "by_their_mass_alone": 37, "by_their_bonds_alone": 42, "in_the_pure_crystal": 100}}}, "lowest_resonance": {"frequency_THz": 6.6}, "the_guest's_neighbours": [{"to": "4 C", "distance_Å": 1.93, "stretching_constant_eV_per_Å2": 10.3}], "Si's_neighbours_in_the_pure_crystal": [{"to": "4 C", "distance_Å": 1.89, "stretching_constant_eV_per_Å2": 10.1}], "principal_stiffnesses_against_moving_that_atom_alone_eV_per_Å2": {"Cr": [20.8, 20.9, 20.9], "Si in the pure crystal": [24.6, 25.3, 25.3]}}}, "agreement": "At 300 K, 1e20 of these defects per cm³ lower the mean conductivity by 43% in r²SCAN, 45% in HSE06 and 45% in PBEsol. So the methods agree closely on the added resistivity, whose largest value is 1.12 times the smallest. Beside that of the Si that it replaces, the guest's mean stiffness is 16% lower in r²SCAN, 16% lower in HSE06 and 17% lower in PBEsol. In every method the changes of mass and of the bonds scatter about equally. The lowest resonance is at 7.1 THz in r²SCAN, 7.1 THz in HSE06 and 6.6 THz in PBEsol.", "structure": {"host": {"cell_in_Å": {"r²SCAN": {"a": 3.076, "c": 10.071}, "HSE06": {"a": 3.069, "c": 10.048}, "PBEsol": {"a": 3.079, "c": 10.08}}, "sites_in_r²SCAN": [["Si", "2a", 0.0, 0.0, 0.0], ["Si", "2b", 0.3333, 0.6667, 0.25], ["C", "2a", 0.0, 0.0, 0.1874], ["C", "2b", 0.3333, 0.6667, 0.4381]], "starting_structure": "a calculated one from the Alexandria database"}, "the_guest's_place_in_r²SCAN_as_fractions_of_the_cell": [0.336, 0.668, 0.25], "nearby_atoms_in_r²SCAN_in_Å_from_the_guest_with_x_along_a_and_y_in_the_plane_of_a_and_b": [["Cr", 0.0, 0.0, 0.0], ["C", 1.59, 0.91, -0.65], ["C", -0.01, -1.84, -0.65], ["C", -1.59, 0.91, -0.65], ["C", 0.0, 0.0, 1.96], ["Si", 3.08, -0.01, 0.01], ["Si", 1.54, 2.67, 0.01], ["Si", -0.01, -1.78, -2.52], ["Si", 0.0, -1.79, 2.53], ["Si", -1.55, 0.88, -2.53], ["Si", -1.55, 0.89, 2.53], ["Si", -1.55, 2.67, 0.01], ["Si", 1.54, -2.68, 0.01], ["Si", 1.54, 0.88, -2.53], ["Si", 1.54, 0.89, 2.53], ["Si", -3.09, -0.01, 0.01], ["Si", -1.55, -2.67, 0.01]]}, "notes": {"on all the methods": ["These values are for this defect alone, spread at random, with no clusters or precipitates. The higher concentrations may be far more than the crystal can dissolve.", "Scattering by the defect's spin, or by its hopping between equivalent distortions, is left out.", "Spin–orbit coupling is left out.", "In r²SCAN, the added resistivity at 1e20 per cm³ changes by 2.1% without the finest mesh of wavevectors, by relaxation times, and by 0.66% if the second neighbours' own force constants come from the strain alone.", "In the small supercell, one k-point leaves a force of up to 0.14 eV/Å in r²SCAN on the structure that was relaxed with several. So the defect feels its periodic images strongly there, and the other methods' differences from r²SCAN are less sure.", "The pure crystal's own force constants and scattering rates were calculated once beforehand, in 392 core-hours, which the runs below leave out."]}, "run_times": ["r²SCAN relaxation in VASP, 2 runs (72 to 256 atoms): 532 to 3,576 s each on 32 vCPUs (AMD EPYC, Intel Xeon).", "r²SCAN relaxation in VASP (72 atoms): 136 s on 16 vCPUs (AMD EPYC).", "r²SCAN force constants in VASP, 2 runs (72 atoms): 516 to 1,844 s each on 16 vCPUs (AMD EPYC, Intel Xeon).", "the change in the force constants, and the supercell's stability, 4 runs: 1 to 2 s each on 4 vCPUs (AMD EPYC, Intel Xeon).", "r²SCAN force constants in VASP, 3 runs (256 atoms): 4,731 to 8,755 s each on 32 vCPUs (AMD EPYC).", "the T-matrix, and the Boltzmann equation in phono3py, 3 runs: 249 to 346 s each on 16 vCPUs (AMD EPYC, Intel Xeon).", "the scattering's phase shifts, for any resonances, 3 runs: 85 to 101 s each on 16 vCPUs (AMD EPYC).", "HSE06 relaxation in VASP (72 atoms): 660 s on 16 vCPUs (AMD EPYC).", "HSE06 single point, with the orbitals' phases, in VASP (72 atoms): 302 s on 16 vCPUs (AMD EPYC).", "HSE06 force constants in VASP, 2 runs (72 atoms): 1,267 to 1,794 s each on 16 vCPUs (AMD EPYC, Intel Xeon).", "PBEsol relaxation in VASP (72 atoms): 162 s on 16 vCPUs (AMD EPYC).", "PBEsol force constants in VASP (72 atoms): 671 s on 16 vCPUs (AMD EPYC)."]}